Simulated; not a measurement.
{"formula": "SrLaMnTaO6", "space_group": "Pc", "property": "magnetic ground state among collinear orders", "method": {"name": "r²SCAN+U (U = 1.7 eV on Mn)", "program": "dft", "known_error": "On oxides and halides with a U in our tests, it told rightly whether a magnet has a net moment or is an antiferromagnet in 158 of 184, missed measured ordered moments by 0.3 μB on average, and gave an order to 10 of 11 that really have none. Its competing phases and elements may have used one too. Put on one zero, their energies agreed within 0.13 meV per atom in nine of ten, but about one magnetic run in fifty ended in another state."}, "notes": ["The moments are spins alone, and a site's is that within a sphere whose radius is about 0.4 of its atom's shortest bond.", "The values with spin–orbit coupling rest on a further run, with no atom moved and the spins started along c. All the others leave it out.", "In our tests on oxides of divalent Mn or Ni, the gap in r²SCAN with a U was mostly too narrow, by up to 1.8 eV."], "caution": "Some of these results are doubtful; see the notes after them.", "structure": {"cell": {"a": 5.681, "b": 5.791, "c": 9.863, "beta": 125.13}, "sites": [["Sr", "2a", 0, 0.2137, 0], ["La", "2a", 0.4795, 0.2973, 0.4973], ["Mn", "2a", 0.2414, 0.2455, 0.7498], ["Ta", "2a", 0.7424, 0.2467, 0.2502], ["O", "2a", 0.0751, 0.0564, 0.2978], ["O", "2a", 0.4303, 0.4508, 0.2131], ["O", "2a", 0.5089, 0.038, 0.7021], ["O", "2a", 0.5799, 0.2793, 0.0124], ["O", "2a", 0.8865, 0.2251, 0.4894], ["O", "2a", 0.9933, 0.48, 0.7975]], "relaxed_in": "r²SCAN+U (U = 1.7 eV on Mn)", "starting_structure": "a calculated one from the Materials Project"}, "values": {"magnetic_order": "antiferromagnetic", "kind_of_order_is_decided_in_this_method": true, "net_moment_μB_per_formula_unit": 0.0, "site_moments_μB": {"Mn": [4.22, -4.22]}, "with_spin_orbit": {"sizes_of_spin_moments_μB": {"Mn": 4.22}}, "without_it_on_the_same_k_points": {"sizes_of_spin_moments_μB": {"Mn": 4.22}}, "list_of_orders": [{"order": "the ground state's order (spins opposed in 1/3 of the Mn–Mn pairs at 5.69 Å, half at 5.75 Å and all at 5.79 Å)", "energy_meV_per_magnetic_atom": -5.1}, {"order": "spins opposed in 2/3 of the Mn–Mn pairs at 5.69 Å, half at 5.75 Å and none at 5.79 Å", "energy_meV_per_magnetic_atom": -4.6}, {"order": "spins opposed in none of the Mn–Mn pairs at 5.69 Å, all at 5.75 Å and all at 5.79 Å", "energy_meV_per_magnetic_atom": -4.3}, {"order": "spins opposed in 2/3 of the Mn–Mn pairs at 5.69 Å, none at 5.75 Å and all at 5.79 Å", "energy_meV_per_magnetic_atom": -4.1}, {"order": "parallel spins", "energy_meV_per_magnetic_atom": 0}]}, "ground_state": {"method": "r²SCAN+U", "program": "dft", "energy_above_hull_meV_per_atom": 0}, "notes_on_the_results": {"notes": ["By their coarse meshes of k-points, the list's energies can be several meV off.", "Spins are opposed in 1/3 of the Mn–Mn pairs at 5.69 Å and in half at 5.75 Å. The spins form alternating (011) layers, 4.7 Å apart.", "This is the lowest state found from 12 collinear starts. The list's distances and energies, per Mn, are from rougher runs with fewer k-points, on the structure relaxed from parallel spins. With the full k-points, and relaxed only where that promised a gain, this state lies 5.0 meV per Mn below parallel spins. Relaxing this order promised next to no gain, so its structure is the one to which the parallel start relaxed. The list leaves out further states, from −4.0 up."]}}